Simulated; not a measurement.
{"formula": "Cu4CdZnSn2S8", "space_group": "P-42m", "property": "surface energy and band edges", "of": {"face": "(1 0 2)", "terminations": ["S, with Cu2ZnSnS2 at 0.16 Å beneath it as cut", "Cu2CdSnS4, with S at 1.78 Å beneath it as cut"]}, "method": {"name": "r²SCAN on a slab, with HSE06 for the band edges that are marked so", "program": "dft", "known_error": "In our tests on ten faces, ionisation energies were on average 0.4 eV off in HSE06 and 0.8 in r²SCAN, and up to 1.1 and 1.7 too low (MgO), and seven faces' affinities 0.3 and 0.4 eV off on average, and up to 0.9 and 1.2; the surface energy is untested."}, "notes": ["The band edges given are the crystal's own.", "The surface stress is rough: in our test on one face of a metal, it went from 0.8 to 1.9 N/m with the mesh and the thickness.", "The cut breaks 4.7 Cu–S (2.30 Å), 2.4 Sn–S (2.44 Å), 1.2 Cd–S (2.52 Å) and 1.2 Zn–S (2.37 Å) bonds per nm², for the two new faces together.", "The slab's two sides differ, so its energy and stress are their means, and any pair of numbers is in the order of the terminations.", "The slab is bare and stoichiometric. A learned potential (PET-OMat) chose its cut and starting positions, from which r²SCAN relaxed it, with its middle held. A reconstruction may have been missed.", "The values leave out spin–orbit coupling.", "The remaining notes are on the crystal's structure and ground state.", "r²SCAN puts Cu's and Ag's filled d levels too high, so such a compound's gap is typically 0.6 to 1.1 eV too narrow, and can close."], "caution": "Some of these results are doubtful; see the notes after them.", "structure": {"cell": {"a": 5.488, "c": 10.894}, "sites": [["Cu", "4m", 0, 0.5, 0.256], ["Cd", "1a", 0, 0, 0], ["Zn", "1b", 0.5, 0.5, 0.5], ["Sn", "1c", 0, 0, 0.5], ["Sn", "1d", 0.5, 0.5, 0], ["S", "4n", 0.2569, 0.2569, 0.142], ["S", "4n", 0.2558, 0.2558, 0.6303]], "relaxed_in": "r²SCAN", "starting_structure": "a calculated one from the Materials Project", "slab": {"atoms": 80, "thickness_A": 19.3, "surface_cell": {"a": 5.49, "b": 15.47, "gamma": 90.0}}}, "values": {"mean_surface_energy_J_per_m2": 0.56, "ionisation_energy_eV": [5.49, 5.45], "electron_affinity_eV": [5.18, 5.13], "ionisation_energy_hse06_eV": [5.9, 5.89], "electron_affinity_hse06_eV": [4.76, 4.75], "work_function_eV": [5.48, 5.43], "mean_tensile_surface_stress_averaged_over_directions_N_per_m": 0.4, "outer_atoms_move_out_from_slab_middle_A": [{"S": 0.17}, {"S": {"least": -0.04, "greatest": 0.29}, "Cu": -0.55, "Cd": -0.38, "Sn": 0.18}]}, "ground_state": {"method": "r²SCAN", "program": "dft", "energy_above_hull_meV_per_atom": 10, "magnetic_order": "none"}, "notes_on_the_results": {"notes": ["The slab has no gap, because its faces have states of their own or charge passes between them. Moments or a larger reconstruction could open a gap and lower the energy.", "HSE06 was run on a mesh that is coarse for a slab with no gap, so its band edges are less sure.", "Another cut of this face gives 0.58 J/m², as the mean of its two sides."]}, "run_times": {"this_property": ["The learned potential PET-OMat, first guess at the structure, which DFT may not use (16 atoms): 9 s on 4 vCPUs (AMD EPYC).", "The learned potential PET-OMat, screening and relaxations of candidate slabs, 3 runs (at most 128 atoms): from 81 s (1 face) to 8.0 min (13 faces) on 16 vCPUs (AMD EPYC), summing to 11 min.", "r²SCAN single point, 9 runs: from 16 s (16 atoms, 9 k-points, cell with vacuum) to 4.2 min (80 atoms, 12 k-points, cell with vacuum) on 4 vCPUs, summing to 15 min.", "r²SCAN single point, 22 runs: from 19 s (48 atoms, 6 k-points, cell with vacuum) to 12 min (160 atoms, 20 k-points, cell with vacuum) on 16 vCPUs, summing to 66 min.", "r²SCAN relaxation in a fixed cell, 3 runs (cell with vacuum): from 36 s (16 atoms, 25 k-points, 4 steps) to 3.5 min (32 atoms, 25 k-points, 5 steps) on 4 vCPUs (Intel Xeon 6975P-C), summing to 6.4 min.", "r²SCAN relaxation in a fixed cell (48 atoms, 20 k-points, cell with vacuum, 5 steps): 7 s on one H100 GPU.", "r²SCAN relaxation in a fixed cell, 10 runs (cell with vacuum): from 52 s (48 atoms, 9 k-points, 5 steps) to 17 min (160 atoms, 12 k-points, 9 steps) on 16 vCPUs (AMD EPYC), summing to 42 min.", "r²SCAN single point with band energies (32 atoms, 36 k-points, bands at 38 k-points, cell with vacuum): 42 s on 16 vCPUs (AMD EPYC 9R45).", "r²SCAN single point with band energies, 2 runs (16 atoms, bands at 1 k-point): 17 s (75 k-points) and 31 s (64 k-points) on 4 vCPUs.", "HSE06 single point with band energies (16 atoms, 75 k-points, bands at 4 k-points): 55 s on 16 vCPUs (AMD EPYC).", "HSE06 single point, 5 runs (cell with vacuum): from 25 s (16 atoms, 9 k-points) to 12 min (96 atoms, 4 k-points) on 16 vCPUs (AMD EPYC), summing to 28 min.", "Together these used 41 vCPU-hours and 7 s of an H100.", "These runs were for 5 cuts of its faces together."]}}